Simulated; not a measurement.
{"series": "Hf adatoms at steps of Mg", "what_changes": "the step", "about": "These values are gathered from the members' own records, and the series may have further members that aren't given here. A pair of members is compared in the methods that have both. The methods disagree on it if two put it in opposite orders, each by more than any stated margin, and it's otherwise too close to tell if one is within that margin. Signs are counted likewise. A percentage is null where the mean size is within the margin. Agreement between methods doesn't show that they're right.", "quantities": [{"quantity": "barrier for hopping along the step's foot, in eV", "methods_and_checks": ["Plane-wave PAW in the DFT code. Sites and paths were searched on a learned potential that was corrected to each member's first method, and were converged in every semilocal one, while any hybrid's values are single points. The steps lie only four to six rows apart, and wider terraces weren't tried. That, the slab's thinness and its k-mesh can each move a small value by a large part of itself. A barrier for hopping is the highest saddle on the lowest route that was found from the adatom's lowest site to a copy of it, less that site's energy. Against 5 measured barriers along steps, r²SCAN+rVV10's median error is 35% (0.27 eV), and against 10 measured Ehrlich–Schwoebel barriers it is 0.15 eV (120% of their mean size), with 0.68 eV the worst. PBEsol's are 39% and 136%, and RPBE's 30% and 98%. Always guessing the median measured value would err by 18% and 0.05 eV (44%), so both miss our marks. It was noticed afterwards that one measured descent probably counts from a trap at the step's brink. Counted so, r²SCAN+rVV10's median error falls to 0.10 eV (85%), which still misses. Real steps have kinks, at which descent can be easier."], "members": [{"member": "a B step (with a triangular microfacet) of Mg(0001)", "note": "Its own record lists a doubt, and the adatom is only metastable on the surface.", "r²SCAN+rVV10": 0.108, "PBEsol": 0.033, "RPBE": 0.066}, {"member": "an A step (with a square microfacet) of Mg(0001)", "note": "Its own record lists a doubt, and the adatom is only metastable on the surface.", "PBEsol": 0.15}]}, {"quantity": "energy at the step's foot, from the terrace, in eV", "methods_and_checks": ["Plane-wave PAW in the DFT code. Sites and paths were searched on a learned potential that was corrected to each member's first method, and were converged in every semilocal one, while any hybrid's values are single points. The steps lie only four to six rows apart, and wider terraces weren't tried. That, the slab's thinness and its k-mesh can each move a small value by a large part of itself. It is negative where the step's foot binds the adatom more strongly than the terrace does. It wasn't checked against measurements."], "members": [{"member": "a B step (with a triangular microfacet) of Mg(0001)", "note": "Its own record lists a doubt, and the adatom is only metastable on the surface.", "r²SCAN+rVV10": -1.137}, {"member": "an A step (with a square microfacet) of Mg(0001)", "note": "Its own record lists a doubt, and the adatom is only metastable on the surface.", "r²SCAN+rVV10": -1.017}]}, {"quantity": "adsorption energy at the step's foot, in eV", "methods_and_checks": ["Plane-wave PAW in the DFT code. Sites and paths were searched on a learned potential that was corrected to each member's first method, and were converged in every semilocal one, while any hybrid's values are single points. The steps lie only four to six rows apart, and wider terraces weren't tried. That, the slab's thinness and its k-mesh can each move a small value by a large part of itself. An adsorption energy is from the clean slab and the free atom, and is negative where the atom binds. Against 26 measured adsorption energies of metal atoms, nearly all on metals, r²SCAN+rVV10's median error is 26% (0.53 eV; always guessing the measured median gives 15%), and it binds too strongly in 21. That misses our mark of 10%."], "members": [{"member": "a B step (with a triangular microfacet) of Mg(0001)", "note": "Its own record lists a doubt, and the adatom is only metastable on the surface.", "r²SCAN+rVV10": -3.572, "PBEsol": -3.987, "RPBE": -3.096}, {"member": "an A step (with a square microfacet) of Mg(0001)", "note": "Its own record lists a doubt, and the adatom is only metastable on the surface.", "r²SCAN+rVV10": -3.549, "PBEsol": -3.979}], "agreement": {"margin": 0.02, "all methods": {"on_each_member's_sign": {"agree": 2, "disagree": 0}, "on_each_pair's_order": {"agree": 0, "disagree": 0, "too_close_to_tell": 1}}, "PBEsol against r²SCAN+rVV10": {"on_each_member's_sign": {"agree": 2, "disagree": 0}, "on_each_pair's_order": {"agree": 0, "disagree": 0, "too_close_to_tell": 1}, "mean_difference": -0.423, "mean_absolute_difference_as_percent_of_the_mean_size": 11.9, "mean_absolute_difference_in_changes_between_members_as_percent_of_their_mean_size": 65.2}}}]}